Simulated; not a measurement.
{"formula": "Rb2SrThSe4", "space_group": "P2/m", "property": "spin–orbit splittings at the band edges", "method": {"name": "r²SCAN with spin–orbit coupling", "program": "dft", "known_error": "In our tests on 11 semiconductors with no atom heavier than tellurium, r²SCAN's split-off energies were typically 5% under the measured ones (in Carrier and Wei, arXiv:cond-mat/0403409), while its gaps are usually too narrow, and its spin splittings have had only one test against measurement (Sakano et al., arXiv:1205.3005)."}, "notes": ["The bands, and so the gap, were made self-consistent with spin–orbit coupling, with no atom moved.", "The crystal has an inversion, which with time reversal keeps every level twofold, so no band's spins are split.", "The remaining notes are on the crystal's structure and ground state.", "The gap in r²SCAN+rVV10 is typically 20 to 30% too narrow, by our tests."], "values": {"r²SCAN_gap_without_the_coupling_eV": 2.39, "r²SCAN_gap_with_the_coupling_eV": 2.31, "valence_top_at": "Γ", "conduction_bottom_at": "Γ", "valence_split_off_energy_eV": 0.28, "valence_spin_splitting_meV": 0, "valence_spin_splitting_coefficient_α_eV_Å": 0, "conduction_spin_splitting_meV": 0, "conduction_spin_splitting_coefficient_α_eV_Å": 0}, "structure": {"cell": {"a": 7.667, "b": 4.425, "c": 8.277, "beta": 107.81}, "sites": [["Rb", "1a", 0, 0, 0], ["Rb", "1e", 0.5, 0.5, 0], ["Sr", "1f", 0, 0.5, 0.5], ["Th", "1g", 0.5, 0, 0.5], ["Se", "2m", 0.2554, 0, 0.7049], ["Se", "2n", 0.2809, 0.5, 0.2969]], "relaxed_in": "r²SCAN+rVV10", "starting_structure": "a calculated one from the Alexandria database"}, "ground_state": {"method": "r²SCAN+rVV10", "program": "dft", "energy_above_hull_meV_per_atom": 1, "magnetic_order": "none"}, "notes_on_the_results": {"notes": ["Without the coupling, the valence edge at Γ has three levels within 266 meV. With it, the second pair of levels there lies 193 meV lower than the first, and the third 431 meV lower. That fits one threefold level which the crystal field has split, with a split-off energy of 280 meV, though the levels' orbitals weren't examined.", "Without the coupling, the conduction edge isn't a threefold level that lies clear of the other bands, so it gets no split-off energy."]}, "run_times": {"this_property": ["r²SCAN single point, 2 runs (8 atoms): 9 s (36 k-points) and 22 s (140 k-points) on 4 vCPUs (Intel Xeon).", "r²SCAN single point with band energies, 2 runs (8 atoms, 36 k-points): 17 s (bands at 21 k-points) and 23 s (bands at 96 k-points) on 4 vCPUs (Intel Xeon).", "r²SCAN+SOC single point with band energies (8 atoms, 36 k-points, with a search for the band edges over many further k-points): 16 s on 16 vCPUs (Intel Xeon).", "Together these used 9.0 vCPU-minutes."]}}